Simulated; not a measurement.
{"formula": "Li2ZnH4", "space_group": "Pnma", "property": "refractive index and optical absorption", "method": {"name": "r²SCAN by independent particles, moved to HSE06's gap, without excitons, local fields, phonons or spin–orbit coupling", "program": "dft", "known_error": "In our tests on 54 crystals with direct gaps over 1.2 eV, it missed the refractive index measured below the gap by 3% on average, while Abbe numbers were about a quarter too high, and absorption near the edge was often only half the measured."}, "notes": ["Coordinates of k are in the reciprocal axes of the conventional cell.", "The remaining notes are on the crystal's structure and ground state.", "The gap in r²SCAN is typically 20 to 30% too narrow, by our tests."], "structure": {"cell": {"a": 9.915, "b": 5.861, "c": 4.588}, "sites": [["Li", "4a", 0, 0, 0], ["Li", "4c", 0.2171, 0.25, 0.491], ["Zn", "4c", 0.4043, 0.25, 0.9261], ["H", "4c", 0.0554, 0.25, 0.7378], ["H", "4c", 0.4065, 0.25, 0.2756], ["H", "8d", 0.1654, 0.5278, 0.2636]], "relaxed_in": "r²SCAN", "starting_structure": "a guess, made by putting other elements into another crystal's structure, and relaxing or resizing it with learned potentials"}, "values": {"refractive_index_at_long_wavelengths": 1.88, "electronic_permittivity": 3.55, "refractive_index_at_589_nm": 1.94, "refractive_index_at_589_nm_by_polarisation": {"along a": 1.92, "along b": 1.94, "along c": 1.96}, "birefringence_at_long_wavelengths": 0.031, "birefringence_at_589_nm": 0.033, "abbe_number": 23, "onset_of_direct_absorption_at_1_per_μm_eV": 5.2, "onset_above_band_gap_eV": 0.79, "onset_of_direct_absorption_at_10_per_μm_eV": 5.36, "direct_absorption_at_589_nm_per_μm": 0, "efficiency_of_an_ideal_solar_cell_0.5_μm_thick_by_direct_absorption_percent": 0.0}, "ground_state": {"method": "r²SCAN", "program": "dft", "energy_above_hull_meV_per_atom": 0, "magnetic_order": "none"}, "notes_on_the_results": {"notes": ["Every transition is moved up by 0.66 eV, which makes the least direct gap 4.89 eV, as in HSE06. The band gap in HSE06 is 4.41 eV, and without phonons nothing is absorbed between the two.", "The transition across r²SCAN's least direct gap, at a point near k = (0, 0, 0.33), is forbidden or nearly so: its Kane energy 2|p|²/m is under 0.01 eV. The first transition at that point whose mean Kane energy is 1 eV or more lies 0.38 eV higher.", "Direct absorption that is under 1 per μm, but can still matter in a thick piece, begins at the least direct gap of 4.89 eV.", "The polarisations' onsets lie close together: their spread, from where one reaches 1 per μm to where all do, is 0.05 eV.", "Up to 12 eV, the mean ε₂, smoothed by 0.1 eV, has a peak of 9.1 at 6.8 eV.", "The onsets share the error of HSE06's gap. In our tests on crystals other than halides to which it gave 4 to 6 eV, HSE06 missed 14 measured band gaps by 0.4 eV on average, nearly always too narrow, and 28 edges of absorption by as much, either way."]}, "run_times": {"this_property": ["HSE06 single point with band energies (28 atoms, 24 k-points, bands at 6 k-points): 13 s on 16 vCPUs (AMD EPYC).", "r²SCAN single point with independent-particle optics (28 atoms, 72 k-points, 36-point k-mesh for the optics, 111 bands, k·p interpolation between the k-points): 68 s on 4 vCPUs (Intel Xeon).", "r²SCAN single point with independent-particle optics (28 atoms, 72 k-points, 1 k-point for the optics, 43 empty bands): 24 s on 4 vCPUs (Intel Xeon).", "Together these used 9.6 vCPU-minutes."]}}